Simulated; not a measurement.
{"formula": "VRu2Ir", "space_group": "P1", "property": "magnetic ground state among collinear orders", "method": {"name": "r²SCAN", "program": "dft", "known_error": "On metals of V to Ni other than oxides and halides in our tests, it told rightly whether a magnet has a net moment or is an antiferromagnet in 82 of 96, made strong magnets' net moments 14% too large on average, and gave moments to 13 of 22 that have no magnetic order. Its competing phases and elements may have used any of our builds. Put on one zero, their energies agreed within 0.13 meV per atom in nine of ten, but about one magnetic run in fifty ended in another state."}, "notes": ["The values leave out spin–orbit coupling."], "structure": {"cell": {"a": 5.068, "b": 5.083, "c": 5.385, "alpha": 106, "beta": 105.36, "gamma": 115.17}, "sites": [["V", "1a", 0, 0, 0], ["V", "1a", 0.4426, 0.9154, 0.3565], ["Ru", "1a", 0.0077, 0.9926, 0.4957], ["Ru", "1a", 0.4317, 0.922, 0.8523], ["Ru", "1a", 0.5052, 0.49, 0.4951], ["Ru", "1a", 0.9278, 0.4142, 0.3383], ["Ir", "1a", 0.5104, 0.5002, 0.0086], ["Ir", "1a", 0.9324, 0.4233, 0.8493]], "relaxed_in": "r²SCAN", "starting_structure": "a calculated one from the Open Quantum Materials Database"}, "values": {"magnetic_order": "none", "kind_of_order_is_decided_in_this_method": true, "net_moment_μB_per_formula_unit": 0.0}, "ground_state": {"method": "r²SCAN", "program": "dft", "energy_above_hull_meV_per_atom": 6}, "notes_on_the_results": {"notes": ["No lower state came from starting with parallel or opposed spins."]}}